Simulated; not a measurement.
{"material": "Im-3m Ta(100) on P-6m2 WN(10-10)", "family": "joints between two conductors", "design": {"substrate": "WN", "film": "Ta", "fit": 1}, "method": "One abrupt interface between two stoichiometric slabs in vacuum, at 0 K, with the film strained to the substrate. Indices are on the axes of each space group's standard setting. Each crystal was relaxed beforehand in r²SCAN+rVV10 in VASP. The learned potential PET-MAD ranked its faces and endings, and with D3 chose the arrangement, and but for magnetic metals and some other magnets set the film's thinning and inner displacements and each slab's far face, which DFT holds as they are. r²SCAN+rVV10 in our DFT code (PAW, 480 eV, dipole correction) relaxed up to 6 Å on each side of the interface, and the same atoms of each slab alone, for up to three pairs of endings. The values are those of the pair with the highest work of separation less the cost of its two cuts, which is the potential's less what the bare slabs gain in DFT.", "check_against_measurements": {"summary": "The works were compared with published values for 30 pairs. The 6 pairs of solid elements, whose values rest on estimated surface energies, were 0.27 J/m² off (root mean square), but the 24 of a metal on a carbide, nitride or boride, mostly measured as liquid drops and then raised by 28% (the median by which the solid metals' calculated surface energies exceed their liquids' measured surface tensions), were 1.3 J/m² too high on average, and their differences hardly beat predicting none (1.15 against 1.26 J/m²). The work functions of 41 faces, nearly all of elements, were 0.31 eV off, and 0.11 eV too low on average. Works between other compounds, and the distance, are unchecked. About a fifth of the library was added after this comparison: most of its magnets, ordered alloys and semimetals, every crystal of over 24 atoms, and those with Pr, Nd or a noble gas.", "properties": {"work of separation": {"bar": "missed, with an error in a change of 1.18 J/m², against a bar of 0.45 and 1.44 for predicting no change", "least_change_taken_as_resolved": "1.45 J/m²"}, "contact potential": {"bar": "missed, with an error in a change of 0.41 eV, against a bar of 0.30 and 0.82 for predicting no change", "least_change_taken_as_resolved": "0.45 eV"}}}, "warnings": ["Nothing tests how far the two crystals would react in time, or whether this interface could be grown. Other faces, endings or oxygen contents can give very different values."], "substrate": {"formula": "WN", "space_group": "P-6m2", "lattice_lengths_A": [2.845, 2.845, 2.888], "face": "(10-10)", "cells_in_the_ending": 1, "outer_planes_before_relaxing": "N, W at 0.8 Å, N at 2.5 Å", "on_the_relaxed_bare_face": "each element's outermost atom lies at a depth of 0.0 Å for N and 0.7 Å for W", "bare_work_function_eV": 5.08}, "film": {"formula": "Ta", "space_group": "Im-3m", "lattice_lengths_A": [3.294, 3.294, 3.294], "face": "(100)", "cells_in_the_ending": 1, "outer_planes_before_relaxing": "Ta, Ta at 1.6 Å", "note": "The lattice lengths are the unstrained crystal's, and the bare levels the strained film's.", "bare_work_function_eV": 4.19}, "fit": "4 cells of Ta(100) on 5 of WN(10-10), with [010] along [2-423], in 41.1 Å² and 78 atoms; the film is strained by −2.0% and −3.4% in the plane and +3.9% along its normal", "values": {"work_of_separation_J_per_m2": 4.17, "shortest_distance_across_A": 2.06, "contact_potential_eV": -0.89}, "standard_errors": {}, "definitions": {"work_of_separation_J_per_m2": "The energy to part the interface into two relaxed slabs, with the film still strained.", "shortest_distance_across_A": "The shortest distance between an atom of the substrate and one of the film.", "contact_potential_eV": "The film's work function less the substrate's, on the bare faces that join."}, "search": ["the learned potential PET-MAD, with D3's dispersion, relaxed 32 placings, and has a work of separation of 4.04 J/m² for this one", "WN ends, before relaxing and in one cell of its face, in N, W at 0.8 Å, N at 2.5 Å"], "other_endings": [], "bonding": "shortest distance across 2.06 Å (Ta–N, the film's atom first); contacts within 1.17 times their covalent radii and 0.7 Å of both atoms' shortest: Ta–N 14.6 per nm² at 2.06–2.26 Å, Ta–W 4.9 per nm² at 2.80 Å", "structure": {"cell_A": [[-5.69, 2.888, 0.0], [-2.845, -5.776, 0.0], [0.0, 0.0, 35.84]], "symbols": "W N W N W N W N W N W N W N W N W N W N W N W N W N W N W N W N W N W N W N W N W N W N W N W N W N Ta Ta Ta Ta Ta Ta Ta Ta Ta Ta Ta Ta Ta Ta Ta Ta Ta Ta Ta Ta Ta Ta Ta Ta Ta Ta Ta Ta", "substrate_atoms": 50, "positions_from_the_learned_potential_A": [[-5.69, -2.89, 6.66], [-4.27, -1.45, 7.37], [-4.27, -2.89, 9.03], [-2.85, -1.44, 9.87], [-5.69, -2.89, 11.51], [-4.27, -1.44, 12.33], [-4.28, -2.88, 13.97], [-2.84, -1.44, 14.76], [-5.69, -2.88, 16.38], [-4.28, -1.42, 17.13], [-5.69, -0.0, 6.66], [-4.27, 1.44, 7.37], [-4.27, -0.0, 9.03], [-5.69, -4.33, 9.87], [-5.69, -0.0, 11.51], [-4.27, 1.44, 12.33], [-4.25, -0.0, 13.96], [-5.67, -4.32, 14.76], [-5.69, -0.01, 16.42], [-4.16, 1.44, 17.18], [-2.84, -2.89, 6.66], [-1.42, -1.45, 7.37], [-1.42, -2.89, 9.03], [-5.69, 1.45, 9.87], [-2.84, -2.89, 11.51], [-1.42, -1.44, 12.33], [-1.44, -2.89, 13.96], [-5.68, 1.4, 14.76], [-2.85, -2.9, 16.43], [-1.4, -1.48, 17.13], [-2.84, -0.0, 6.66], [-4.27, -4.33, 7.37], [-1.42, -0.0, 9.03], [-2.85, -4.33, 9.87], [-2.84, 0.0, 11.51], [-4.27, -4.33, 12.33], [-1.42, -0.01, 13.97], [-2.86, -4.34, 14.76], [-2.84, -0.0, 16.43], [-4.26, -4.34, 17.28], [-5.69, 2.89, 6.66], [-7.11, -1.45, 7.37], [-7.11, -2.89, 9.03], [-5.69, -1.44, 9.87], [-8.53, -2.89, 11.51], [-7.11, -1.44, 12.33], [-7.12, -2.89, 13.96], [-5.7, -1.41, 14.76], [-5.69, 2.87, 16.38], [-7.21, -1.46, 17.18], [-4.26, -0.71, 29.18], [-4.97, 1.45, 27.65], [-4.26, -0.71, 25.94], [-4.96, 1.46, 24.21], [-4.26, -0.72, 22.52], [-5.0, 1.53, 20.82], [-4.37, -0.69, 19.06], [-1.41, -2.15, 29.18], [-2.12, 0.01, 27.65], [-1.41, -2.16, 25.94], [-2.12, 0.01, 24.21], [-1.4, -2.15, 22.52], [-2.11, -0.03, 20.8], [-1.31, -2.17, 19.06], [-5.68, -3.6, 29.18], [-6.39, -1.43, 27.65], [-5.68, -3.6, 25.94], [-6.39, -1.43, 24.21], [-5.68, -3.63, 22.52], [-6.35, -1.51, 20.82], [-5.69, -3.87, 18.98], [-2.84, -5.04, 29.18], [-3.55, -2.88, 27.65], [-2.83, -5.04, 25.94], [-3.54, -2.88, 24.21], [-2.83, -5.02, 22.52], [-3.56, -2.84, 20.8], [-2.82, -4.78, 18.98]], "relaxed_positions_A": [[-5.69, -2.89, 6.66], [-4.27, -1.45, 7.37], [-4.27, -2.89, 9.03], [-2.85, -1.44, 9.87], [-5.69, -2.89, 11.51], [-4.27, -1.44, 12.33], [-4.28, -2.87, 13.99], [-2.84, -1.44, 14.77], [-5.7, -2.88, 16.37], [-4.28, -1.43, 17.17], [-5.69, -0.0, 6.66], [-4.27, 1.44, 7.37], [-4.27, -0.0, 9.03], [-5.69, -4.33, 9.87], [-5.69, 0.0, 11.51], [-4.27, 1.44, 12.33], [-4.25, -0.0, 13.98], [-5.67, -4.34, 14.76], [-5.69, 0.0, 16.44], [-4.18, 1.46, 17.22], [-2.84, -2.89, 6.66], [-1.42, -1.45, 7.37], [-1.42, -2.89, 9.03], [-5.69, 1.45, 9.87], [-2.84, -2.89, 11.51], [-1.42, -1.44, 12.33], [-1.44, -2.88, 13.98], [-5.67, 1.4, 14.75], [-2.84, -2.89, 16.43], [-1.41, -1.45, 17.17], [-2.84, -0.0, 6.66], [-4.27, -4.33, 7.37], [-1.42, -0.0, 9.03], [-2.85, -4.33, 9.87], [-2.84, 0.0, 11.51], [-4.27, -4.33, 12.33], [-1.41, -0.01, 13.99], [-2.86, -4.32, 14.76], [-2.85, 0.01, 16.43], [-4.26, -4.33, 17.31], [-5.69, 2.89, 6.66], [-7.11, -1.45, 7.37], [-7.11, -2.89, 9.03], [-5.69, -1.44, 9.87], [-8.53, -2.89, 11.51], [-7.11, -1.44, 12.33], [-7.11, -2.89, 13.98], [-5.71, -1.4, 14.75], [-5.68, 2.88, 16.37], [-7.19, -1.47, 17.22], [-4.27, -0.71, 29.17], [-4.98, 1.45, 27.64], [-4.26, -0.71, 25.93], [-4.97, 1.45, 24.2], [-4.27, -0.71, 22.51], [-4.99, 1.51, 20.83], [-4.37, -0.66, 19.08], [-1.42, -2.15, 29.17], [-2.13, 0.01, 27.64], [-1.42, -2.16, 25.93], [-2.13, 0.01, 24.2], [-1.41, -2.16, 22.51], [-2.12, -0.02, 20.82], [-1.32, -2.21, 19.08], [-5.69, -3.6, 29.17], [-6.4, -1.43, 27.64], [-5.69, -3.6, 25.93], [-6.4, -1.43, 24.2], [-5.68, -3.62, 22.51], [-6.37, -1.49, 20.83], [-5.68, -3.87, 18.99], [-2.84, -5.04, 29.17], [-3.56, -2.88, 27.64], [-2.84, -5.04, 25.93], [-3.55, -2.88, 24.2], [-2.84, -5.02, 22.51], [-3.56, -2.85, 20.82], [-2.84, -4.78, 18.99]], "largest_force_eV_per_A": 0.055}, "run_times": ["structure search with the learned potential PET-MAD and D3 (78 atoms): 91 s on 16 vCPUs (Intel Xeon).", "r²SCAN+rVV10 relaxation of a slab in our DFT code, 3 runs (28 to 78 atoms): 85 to 287 s each on 16 vCPUs (Intel Xeon).", "r²SCAN+rVV10 single point of a slab in our DFT code, 3 runs (28 to 78 atoms): 51 to 169 s each on 16 vCPUs (Intel Xeon)."]}